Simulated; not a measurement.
{"formula": "RbCaF3", "space_group": "Pm-3m", "property": "relaxed structure and ground state", "method": {"name": "BLYP", "program": "dft", "in_general": "The crystal is relaxed with density functional theory in a plane-wave PAW code, using BLYP, a GGA functional, with spin. DFT starts from a learned potential's guess (PET-MAD or PET-OMat) where that lies near the starting structure, and from the starting structure too where the guess goes far. A few collinear magnetic orders are tried wherever a moment survives, and the relaxation keeps the starting symmetry unless such an order lowers it. All this is at 0 K, for perfectly ordered crystals, without zero-point energy, spin–orbit coupling, a Hubbard U or long-range dispersion forces."}, "values": {"volume_Å3_per_atom": 18.83, "density_g_per_cm3": 3.22, "formation_energy_eV_per_atom": -3.588, "band_gap_eV": 6.36, "least_direct_gap_eV": 6.52, "magnetic_order": "none"}, "structure": {"cell": {"a": 4.549}, "sites": [["Rb", "1a", 0, 0, 0], ["Ca", "1b", 0.5, 0.5, 0.5], ["F", "3c", 0, 0.5, 0.5]], "relaxed_in": "BLYP", "starting_structure": "a measured one from the Crystallography Open Database", "before_relaxation": {"space_group": "Pm-3m", "cell": {"a": 4.445}, "sites": [["Rb", "1a", 0, 0, 0], ["Ca", "1b", 0.5, 0.5, 0.5], ["F", "3c", 0, 0.5, 0.5]]}}, "measured": ["Measured at an unlisted temperature: a = 4.445 Å (Journal of Physics C 14, 1713, 1981; COD 1530112). The relaxed volume is 7.2% larger."], "notes_on_the_results": {"notes": ["Relaxed RbCaF₃: space group Pm-3m, 5 atoms in the primitive cell, 18.83 Å³ per atom, 3.22 g/cm³", "Neighbours: Rb has 12 F at 3.22 Å [RbF₁₂ cuboctahedron]. Ca has 6 F at 2.27 Å [CaF₆ octahedron]. F has 2 Ca at 2.27 Å (180° apart) and 4 Rb at 3.22 Å. The shortest Rb–Ca distance is 3.94 Å.", "Formation energy: −3.588 eV per atom, from bcc Rb (space group Im-3m), fcc Ca (space group Fm-3m) and F₂ molecules.", "Magnetism: no moments survive from a start with parallel spins.", "Band gap (BLYP): 6.36 eV, indirect, from R to Γ. The least direct gap is 6.52 eV, at Γ."]}, "run_times": {"this_calculation": ["BLYP single point, 2 runs (5 atoms): 3 s (5×5×5 k-mesh, spin-polarised) and 3 s (500 k-points) on 4 vCPUs (Intel Xeon).", "BLYP relaxation (5 atoms, 5×5×5 k-mesh, 5 steps): 4 s on 4 vCPUs (Intel Xeon).", "BLYP single point with band energies, 2 runs (5 atoms, 5×5×5 k-mesh): 3 s (bands at 16 k-points) and 4 s (bands at 52 k-points) on 4 vCPUs (Intel Xeon).", "Together these used 68 vCPU-seconds."]}}